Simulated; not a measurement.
{"formula": "Sr2TeF2", "space_group": "I4/mmm", "property": "lattice thermal conductivity", "of": {"temperature_K": 600}, "method": {"name": "the phonons' Boltzmann equation with three-phonon, four-phonon and isotope scattering, and wave-like tunnelling between branches, on forces from r²SCAN", "program": "The DFT code, phono3py 4.13 and FourPhonon 1.3, with our own scripts for the force constants", "known_error": "In our test of r²SCAN near 300 K on 7 crystals with such strongly damped phonons, it was typically a factor of 1.4 from the measured value, and mostly too low."}, "notes": ["The crystal is taken as perfectly ordered, and any mixing of its elements on one kind of site, as in a solid solution, would usually lower the conductivity, and greatly if their masses differ widely.", "The conductivity is a mean over directions, for the perfect lattice as it is at 0 K, whether or not that survives to this temperature.", "The force constants were fitted to the forces in 102 randomly displaced supercells, with Born charges found by perturbation theory with r²SCAN.", "The strongest bonds set the cubic forces' share, which says little of a loosely held atom.", "The carriers' medians are weighted by the heat that each mode carries, and that of the free path needn't be the product of the other two. These medians follow whichever modes still carry the heat, so more scattering can raise them.", "Branches are counted from the lowest at each wavevector.", "The phonons' mesh has 2,890 wavevectors, and a listed mode's share of the heat is that of all its equivalent wavevectors together. The modes nearest Γ also stand for the longer waves that the mesh misses, so their shares, and those of the lowest frequencies, depend on the mesh. The four-phonon rates are sampled at random, so the lifetime and share of a mode that is scattered mostly that way can be far off.", "Tunnelling between branches is in the conductivity, and is left out of the shares of the heat and of the medians.", "Wavevectors q are in the reciprocal axes of the conventional cell.", "The values leave out spin–orbit coupling.", "The remaining notes are on the crystal's structure and ground state.", "The gap in r²SCAN is typically 20 to 30% too narrow, by our tests."], "caution": "Some of these results are doubtful; see the notes after them.", "structure": {"cell": {"a": 4.161, "c": 13.18}, "sites": [["Sr", "4e", 0, 0, 0.3534], ["Te", "2a", 0, 0, 0], ["F", "4d", 0, 0.5, 0.25]], "relaxed_in": "r²SCAN", "starting_structure": "a calculated one, made by putting other elements into a structure from the Materials Project or the Crystallography Open Database and relaxing it with the learned potential PET-OMat"}, "values": {"conductivity_W_per_m_K": 1.9, "conductivity_by_axis_W_per_m_K": {"a": 2.1, "b": 2.1, "c": 1.4}, "isotopically_pure_conductivity_W_per_m_K": 1.9, "conductivity_in_100_nm_grains_W_per_m_K": 1.6, "conductivity_by_axis_within_one_100_nm_grain_W_per_m_K": {"a": 1.8, "b": 1.8, "c": 1.1}, "frequency_below_which_heat_is_carried_in_100_nm_grains_cm-1": {"50%": 69, "90%": 232}, "percent_of_heat_by_the_lowest_three_branches_in_100_nm_grains": 62, "lattice_thermal_diffusivity_mm2_per_s": 1.1, "isochoric_heat_capacity_MJ_per_m3_K": 1.79, "heat_carriers": {"median_free_path_nm": 6.6, "median_speed_km_per_s": 2.2, "median_lifetime_ps": 3.0, "percent_of_heat_capacity_that_carries_half_the_heat": 2.7}, "frequency_below_which_heat_is_carried_cm-1": {"50%": 59, "90%": 166}, "percent_of_heat_by_frequency_cm-1": {"0 to 50": 44, "50 to 100": 36, "100 to 150": 9, "150 to 200": 2, "200 to 250": 4, "250 to 300": 4, "over 300": 2}, "percent_of_heat_by_branch": {"1": 13, "2": 29, "3": 27, "4": 5, "5": 6, "6": 4, "7 to 15": 16}, "modes_that_carry_the_most_heat": [{"branch": 2, "at": "q = (1/17, 0, 1/5)", "equivalent_wavevectors": 8, "frequency_cm-1": 18, "speed_km_per_s": 2.6, "lifetime_ps": 86, "percent_of_heat": 5.5}, {"branch": 3, "at": "q = (1/17, 0, 0)", "equivalent_wavevectors": 4, "frequency_cm-1": 21, "speed_km_per_s": 4.5, "lifetime_ps": 50, "percent_of_heat": 5.4}, {"branch": 3, "at": "q = (0, 0, 1/5)", "equivalent_wavevectors": 2, "frequency_cm-1": 21, "speed_km_per_s": 4.1, "lifetime_ps": 58, "percent_of_heat": 2.9}, {"branch": 2, "at": "q = (1/17, 1/17, 0)", "equivalent_wavevectors": 4, "frequency_cm-1": 19, "speed_km_per_s": 2.8, "lifetime_ps": 69, "percent_of_heat": 2.6}, {"branch": 3, "at": "q = (2/17, 1/17, 1/5)", "equivalent_wavevectors": 16, "frequency_cm-1": 47, "speed_km_per_s": 3.9, "lifetime_ps": 4.8, "percent_of_heat": 1.0}, {"branch": 2, "at": "q = (2/17, 0, 2/5)", "equivalent_wavevectors": 8, "frequency_cm-1": 34, "speed_km_per_s": 2.3, "lifetime_ps": 28, "percent_of_heat": 1.0}, {"branch": 3, "at": "q = (1/17, 1/17, 0)", "equivalent_wavevectors": 4, "frequency_cm-1": 27, "speed_km_per_s": 4.0, "lifetime_ps": 13, "percent_of_heat": 1.0}, {"branch": 3, "at": "q = (2/17, 1/17, 0)", "equivalent_wavevectors": 8, "frequency_cm-1": 44, "speed_km_per_s": 4.1, "lifetime_ps": 7.7, "percent_of_heat": 0.9}], "heat_capacity_weighted_anharmonic_linewidth_percent_of_frequency": 4.8, "cubic_forces_at_classical_thermal_displacements_percent_of_harmonic": 27, "four_phonon_percent_of_heat_carrying_phonons_scattering": 18, "tunnelling_percent_of_conductivity": 8}, "ground_state": {"method": "r²SCAN", "program": "dft", "energy_above_hull_meV_per_atom": 16, "magnetic_order": "none"}, "notes_on_the_results": {"notes": ["The conductivity would be 26% higher without four-phonon scattering, and 4% lower in the relaxation-time approximation.", "Our own correction for the longest sound waves, which phono3py's mesh samples poorly, gives 8% of the conductivity.", "The grains' walls are taken to scatter every phonon. The conductivity in grains includes 0.15 W/(m K) of tunnelling, which was calculated again with the walls' scattering added to the modes' widths. The values by axis within one grain include tunnelling.", "Tunnelling isn't calculated again for the mean values without four-phonon scattering and with one isotope of each element, but is held at 0.15 W/(m K).", "By the fitted force constants, the lowest optical mode at Γ is 84 cm⁻¹, moving the atoms mostly perpendicular to c, with 63% of its kinetic energy on Te and 31% on Sr; and the lowest mode of the waves that double the cell, at the zone-boundary point q = (0, 0, 1), is 45 cm⁻¹, moving the atoms mostly perpendicular to c, with 83% of its kinetic energy on Sr and 17% on F. A mode can be low because its atoms are heavy, so these shares needn't show which atom is held most loosely.", "At 600 K its phonons are strongly damped. Heat then also shifts their frequencies, which is left out, and can change the value by a third or more.", "A separate calculation of its harmonic spectrum, by frozen waves, found no imaginary mode at its own wavevectors."]}, "run_times": {"this_property": ["Drawing of randomly displaced supercells: 1 s on 4 vCPUs (AMD EPYC).", "r²SCAN single point, 106 runs: from 8 s (20 atoms, 6 k-points) to 29 s (30 atoms, 12 k-points) on 4 vCPUs (AMD EPYC), summing to 26 min.", "r²SCAN DFPT permittivity and Born charges with their ground state (5 atoms, 72 k-points, further k-points of its own for the field's response): 44 s on 4 vCPUs (Intel Xeon Platinum 8375C).", "phono3py and FourPhonon, phonon Boltzmann transport with three-phonon scattering and randomly sampled four-phonon processes, after a fit of force constants to given forces (5 atoms, 2,890 three-phonon q-points): 4.2 min on 16 vCPUs (AMD EPYC).", "Together these used 2.9 vCPU-hours."]}}